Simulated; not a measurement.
{"formula": "RbNdTe4", "space_group": "P4/nbm", "property": "band gap under pressure", "method": {"name": "r²SCAN+rVV10, from cells of slightly less and more volume with the shape and atoms relaxed, at 0 K", "program": "our DFT code", "known_error": "In our tests of r²SCAN on nine mostly stiff crystals without moments, the gap's dE/d ln V was on average 1.0 eV from the measured one and its dE/dP 7 meV per GPa, though a soft crystal's error per GPa can be many times that; none of those tests used our PAW files with 4f in the core."}, "notes": ["With 4f held in the core, the band edges are those of the other electrons, and the real crystal may have a 4f level between them.", "The slopes leave out spin–orbit coupling, which can change them.", "The remaining notes are on the crystal's structure and ground state.", "Nd is calculated as trivalent, with its 4f electrons held in the core, so their moment and levels are left out. Its PAW file is pslibrary's, regenerated with an added f projector that was set by agreement with VASP.", "Without spin–orbit coupling, a narrow gap in r²SCAN+rVV10 of a compound of Sb, Te, Hg or Tl can be too wide as well as too narrow.", "The ground state's values with spin–orbit coupling are our DFT code's without it, plus the changes that VASP finds in r²SCAN, since our DFT code can't add it with our PAW files that hold 4f electrons in the core."], "caution": "Some of these results are doubtful; see the notes after them.", "values": {"gap_slope_with_pressure_meV_per_GPa": -22.7, "gap_slope_with_log_volume_eV": 0.63, "least_direct_gap_slope_with_log_volume_eV": 1.46, "hydrostatic_bulk_modulus_GPa": 27.7}, "structure": {"origin_choice": 2, "cell": {"a": 6.939, "c": 9.04}, "sites": [["Rb", "2a", 0.25, 0.25, 0], ["Nd", "2b", 0.25, 0.25, 0.5], ["Te", "8m", 0.1076, 0.8924, 0.2904]], "relaxed_in": "r²SCAN+rVV10", "starting_structure": "a measured one from the Crystallography Open Database"}, "ground_state": {"method": "r²SCAN+rVV10", "program": "our DFT code", "energy_above_hull_meV_per_atom": 0, "band_gap_eV": 0.45, "band_gap_with_spin_orbit_eV": 0.4, "magnetic_order_without_4f_moments": "none"}, "notes_on_the_results": {"notes": ["With 2% less and more volume (steps of 0.02 in ln V), and the shape and atoms relaxed, the pressure changes by +0.58 and −0.53 GPa, which is a bulk modulus of 27.7 GPa. Each 1% of volume changes a by 0.21% and c by 0.57%.", "The r²SCAN+rVV10 gap changes by −12 meV when squeezed and by +13 meV when stretched, so dE/d ln V is 0.63 eV and dE/dP is −22.7 meV per GPa.", "The least direct gap changes by −31 meV when squeezed and by +28 meV when stretched, so its dE/d ln V is 1.46 eV and its dE/dP is −52.6 meV per GPa.", "A slope of under 1 eV in the volume is within the method's error, so even its sign is unsure."]}, "run_times": {"this_property": ["Our DFT code, r²SCAN+rVV10 relaxation in a fixed cell, 5 runs (12 atoms, 96 k-points): from 13 s (1 step) to 21 s (3 steps) on 16 vCPUs (AMD EPYC), summing to 84 s.", "Our DFT code, r²SCAN+rVV10 single point with band energies, 3 runs (12 atoms, 64 k-points, bands at 32 k-points): 10 to 12 s each on 16 vCPUs (AMD EPYC), summing to 33 s.", "Together these used 31 vCPU-minutes."]}}